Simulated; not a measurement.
{"formula": "Gd3MoO7", "space_group": "P2_12_12_1", "property": "refractive index and optical absorption", "method": {"name": "r²SCAN+U by independent particles, moved to HSE06's gap, without excitons, local fields, phonons or spin–orbit coupling", "program": "dft", "known_error": "We have no test on magnets, and in our tests on 54 other crystals with direct gaps over 1.2 eV, it missed the refractive index measured below the gap by 3% on average."}, "notes": ["In a magnet one shift for all transitions is crude, and those within an ion's own shell, which colour many such crystals, are missing. r²SCAN+U misplaces the f levels of Gd, so the transitions from or to them are unreliable.", "The onsets share the error of HSE06's gap. In our one test on a magnet of a 4d or 5d metal HSE06's gap was about 2 eV wider than the measured one, and in 44 magnetic insulators of 3d metals it missed by 0.7 eV on average.", "Coordinates of k are in the reciprocal axes of the conventional cell.", "The remaining notes are on the crystal's structure and ground state.", "The gap in r²SCAN+U may be too narrow, but a U on Mo or W can also open a gap in a crystal that is really a metal.", "r²SCAN+U can choose the wrong magnetic order, or give one to a crystal that really has none."], "caution": "Some of these results are doubtful; see the notes after them.", "values": {"refractive_index_at_long_wavelengths": 2.22, "electronic_permittivity": 4.94, "refractive_index_at_589_nm": 2.35, "refractive_index_at_589_nm_by_polarisation": {"along a": 2.31, "along b": 2.33, "along c": 2.4}, "birefringence_at_long_wavelengths": 0.073, "birefringence_at_589_nm": 0.086, "abbe_number": null, "onset_of_direct_absorption_at_1_per_μm_eV": 2.2, "onset_above_band_gap_eV": 0.24, "onset_of_direct_absorption_at_10_per_μm_eV": 3.48, "direct_absorption_at_589_nm_per_μm": 0, "efficiency_of_an_ideal_solar_cell_0.5_μm_thick_by_direct_absorption_percent": 9.7}, "structure": {"cell": {"a": 7.488, "b": 7.473, "c": 10.57}, "sites": [["Gd", "4a", 0.0378, 0.0134, 0.2443], ["Gd", "4a", 0.1986, 0.2535, 0.5173], ["Gd", "4a", 0.2169, 0.2444, 0.9673], ["Mo", "4a", 0.0039, 0.4999, 0.7495], ["O", "4a", 0.0007, 0.7673, 0.3826], ["O", "4a", 0.038, 0.7484, 0.116], ["O", "4a", 0.0891, 0.2539, 0.7431], ["O", "4a", 0.1245, 0.5536, 0.6024], ["O", "4a", 0.1799, 0.9625, 0.6245], ["O", "4a", 0.1979, 0.5322, 0.8725], ["O", "4a", 0.2168, 0.961, 0.8725]], "relaxed_in": "r²SCAN+U (U = 2.7 eV on Mo)", "starting_structure": "a calculated one from the Materials Project"}, "ground_state": {"method": "r²SCAN+U", "program": "dft", "energy_above_hull_meV_per_atom": 3, "magnetic_order": "antiferromagnetic"}, "notes_on_the_results": {"notes": ["Every transition is moved up by 0.35 eV, which makes the least direct gap 2.16 eV, as in HSE06. The band gap in HSE06 is 1.96 eV, and without phonons nothing is absorbed between the two.", "The transition across r²SCAN+U's least direct gap, at the zone-boundary point k = (0, 0.5, 0), is forbidden or nearly so: its Kane energy 2|p|²/m is under 0.01 eV. The first transition at that point whose mean Kane energy is 1 eV or more lies 2.45 eV higher.", "The polarisations' onsets lie close together: their spread, from where one reaches 1 per μm to where all do, is 0.03 eV.", "The mean index rises by 0.0448 from 656 to 486 nm, for an Abbe number of 30.1, which doesn't count, since the crystal absorbs at or near those wavelengths.", "Sunlight (AM1.5G) offers 15.5 mA/cm² above the band gap of 1.96 eV, of which a film 500 nm thick on a mirror, with no reflection at its front, absorbs 6.5 by direct transitions. With only the radiative loss of a perfect absorber with that gap, a film's efficiency would be 9.7%.", "HSE06 can hold up moments and open a false gap in a compound of a 4d or 5d metal that is really a metal, as many ruthenates and molybdates are."]}, "run_times": {"this_property": ["HSE06 single point with band energies, 2 runs (44 atoms, 18 k-points, bands at 3 k-points, spin-polarised): 12 to 19 min each on 32 vCPUs (AMD EPYC).", "PBEsol+U single point, 2 runs (44 atoms, 4 k-points, spin-polarised): 40 to 91 s each on 4 vCPUs.", "PBEsol+U search for the lowest filling of the orbitals (44 atoms, 4 k-points, spin-polarised, light settings): 3.6 min on 16 vCPUs (AMD EPYC).", "r²SCAN+U single point with independent-particle optics, 2 runs (44 atoms, 72 k-points, spin-polarised): 11 min (1 k-point for the optics, 226 empty bands) and 86 min (292 empty bands) on 16 vCPUs (AMD EPYC).", "Together these used 43 vCPU-hours."]}}